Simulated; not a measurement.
{"formula": "CuMnVO4", "space_group": "Cmcm", "property": "band gap and magnetic moments under pressure", "method": {"name": "r²SCAN+U (U = 1.7 eV on Mn and 1 eV on V), from cells of slightly less and more volume with the shape and atoms relaxed, at 0 K", "program": "dft", "known_error": "In our tests of r²SCAN on nine mostly stiff crystals without moments, the gap's dE/d ln V was on average 1.0 eV from the measured one and its dE/dP 7 meV per GPa, though a soft crystal's error per GPa can be many times that, and those tests say nothing of a magnet's slopes."}, "notes": ["The remaining notes are on the crystal's structure and ground state.", "r²SCAN binds monovalent Cu in oxides too weakly against divalent Cu and the metal, by about 0.1 eV for each Cu atom in our test against measurement. So it makes Cu₂O unstable against CuO and Cu, though the real one is stable.", "In our tests on oxides of divalent Mn or Ni, the gap in r²SCAN with a U was mostly too narrow, by up to 1.8 eV.", "r²SCAN+U can choose the wrong magnetic order, or give one to a crystal that really has none."], "caution": "Some of these results are doubtful; see the notes after them.", "structure": {"cell": {"a": 5.823, "b": 8.725, "c": 6.372}, "sites": [["Cu", "4c", 0, 0.3203, 0.25], ["Mn", "4a", 0, 0, 0], ["V", "4c", 0, 0.6394, 0.25], ["O", "8f", 0, 0.247, 0.5316], ["O", "8g", 0.2447, 0.5204, 0.25]], "relaxed_in": "r²SCAN+U (U = 1.7 eV on Mn and 1 eV on V)", "starting_structure": "a measured one from the Crystallography Open Database"}, "values": {"gap_slope_with_pressure_meV_per_GPa": 5.2, "gap_slope_with_log_volume_eV": -0.63, "least_direct_gap_slope_with_log_volume_eV": -0.95, "log_moment_slope_with_log_volume": 0.11, "hydrostatic_bulk_modulus_GPa": 120}, "ground_state": {"method": "r²SCAN+U", "program": "dft", "energy_above_hull_meV_per_atom": 25, "band_gap_eV": 1.25, "magnetic_order": "antiferromagnetic"}, "notes_on_the_results": {"notes": ["With 2% less and more volume (steps of 0.02 in ln V), and the shape and atoms relaxed, in the same magnetic order, the pressure changes by +2.54 and −2.27 GPa, which is a bulk modulus of 120 GPa. Each 1% of volume changes a by 0.38%, b by 0.41% and c by 0.21%.", "The r²SCAN+U gap changes by +14 meV when squeezed and by −11 meV when stretched, so dE/d ln V is −0.63 eV and dE/dP is 5.2 meV per GPa.", "The least direct gap changes by +19 meV when squeezed and by −19 meV when stretched, so its dE/d ln V is −0.95 eV and its dE/dP is 7.9 meV per GPa.", "The integral of the spin density's size, which is 0.69 μB per atom, changes by −0.22% when squeezed and by +0.20% when stretched, so d ln m/d ln V is 0.11.", "A slope of under 1 eV in the volume is within the method's error, so even its sign is unsure."]}, "run_times": {"this_property": ["r²SCAN+U relaxation in a fixed cell, 8 runs (28 atoms, 120 k-points, spin-polarised): from 37 s (3 steps) to 99 s (6 steps) on 16 vCPUs, summing to 7.8 min.", "r²SCAN+U single point with band energies, 3 runs (28 atoms, 120 k-points, bands at 50 k-points, spin-polarised): 25 to 30 s each on 16 vCPUs (AMD EPYC), summing to 84 s.", "Together these used 2.5 vCPU-hours."]}}